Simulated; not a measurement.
{"formula": "Pt7Al", "space_group": "Fm-3m", "property": "relaxed structure and formation energy", "method": {"name": "r²SCAN", "program": "dft", "known_error": "On alloys and other crystals with few anions or none in our tests, it missed measured formation enthalpies by 0.05 eV per atom and volumes by 1.5% on average. Its competing phases and elements may have used any of our builds. Put on one zero, their energies agreed within 0.13 meV per atom in nine of ten, but about one magnetic run in fifty ended in another state."}, "notes": ["A learned potential took the relaxation's first steps, and DFT finished it. No distortion of lower symmetry was looked for, except any that an order of spins or orbitals brings, so the crystal may be unstable against one.", "The values with spin–orbit coupling rest on a further run, with no atom moved. All the others leave it out.", "The hull is built from a list of measured and predicted phases of these elements, in the same method. Most of those were relaxed by a learned potential and then loosely by DFT, which in a few left the potential's cell as it was.", "In our tests the cohesive energies of 22 transition metals missed by 0.4 eV per atom on average, and a compound carries its elements' errors in proportion.", "The states at the Fermi level are averaged over about 0.1 eV.", "A label such as Pt1 counts that element's sites, in the structure's order.", "The formation energy is relative to fcc Pt and fcc Al.", "Our list of phases has no other structure of this formula, so none was compared."], "caution": "Some of these results are doubtful; see the notes after them.", "structure": {"cell": {"a": 7.84}, "sites": [["Pt", "4a", 0, 0, 0], ["Pt", "24d", 0, 0.25, 0.25], ["Al", "4b", 0.5, 0.5, 0.5]], "relaxed_in": "r²SCAN", "before_relaxation": {"source": "a calculated one from the Alexandria database", "space_group": "Fm-3m", "cell": {"a": 7.904}, "sites": [["Pt", "4a", 0, 0, 0], ["Pt", "24d", 0, 0.25, 0.25], ["Al", "4b", 0.5, 0.5, 0.5]]}}, "values": {"formation_energy_eV_per_atom": -0.352, "energy_above_hull_meV_per_atom": 27, "cohesive_energy_eV_per_atom": 5.77, "band_gap_eV": 0.0, "states_at_fermi_level_per_eV_per_atom": 1.16, "unenhanced_sommerfeld_coefficient_mJ_per_K2_per_mol_of_atoms": 2.73, "density_g_per_cm3": 19.2, "volume_Å3_per_atom": 15.06, "magnetic_order": "none", "formation_energy_with_spin_orbit_eV_per_atom": -0.347, "band_gap_with_spin_orbit_eV": 0.0, "states_at_fermi_level_with_spin_orbit_per_eV_per_atom": 1.01, "dimensions_of_bonding": 3, "is_polar": false, "nearest_neighbours_Å": {"Pt–Al": 2.77, "Pt–Pt": 2.77}, "neighbours": {"Pt1": "12 Pt at 2.77 Å [cuboctahedron]", "Pt2": "10 Pt at 2.77 Å and 2 Al at 2.77 Å [cuboctahedron]", "Al": "12 Pt at 2.77 Å [cuboctahedron]"}, "lowest_mixture_of_other_formulas": [{"formula": "Pt8Al", "space_group": "I4/mmm", "share_of_atoms": 0.9, "formation_energy_eV_per_atom": -0.34, "structure_is_from": "OQMD"}, {"formula": "Pt3Al", "space_group": "P4/mbm", "share_of_atoms": 0.1, "formation_energy_eV_per_atom": -0.736, "structure_is_from": "the Materials Project"}], "energy_above_that_mixture_meV_per_atom": 27}, "notes_on_the_results": {"notes": ["The relaxed crystal is itself among the listed phases, one from Alexandria.", "No lower state came from starting with parallel or opposed spins.", "Spin–orbit coupling's change in the states at the Fermi level is so large that it may come from a sharp peak in the density of states, and is then unreliable."]}, "run_times": {"relaxation_and_ground_state": ["The learned potential PET-MAD, first guess at the structure, which DFT may not use (8 atoms): 14 s on 4 vCPUs (AMD EPYC).", "r²SCAN single point, 12 runs: from 4 s (8 atoms, 7×7×7 k-mesh, light settings) to 36 s (16 atoms, 216 k-points, spin-polarised, light settings) on 4 vCPUs, summing to 2.7 min.", "r²SCAN relaxation (8 atoms, 7×7×7 k-mesh, 6 steps): 7 s on 4 vCPUs (Intel Xeon 6975P-C).", "r²SCAN single point with band energies (8 atoms, 7×7×7 k-mesh, bands at 72 k-points): 6 s on 4 vCPUs (AMD EPYC).", "r²SCAN single point with density of states (8 atoms, 6×6×6 k-mesh, 12×12×12 k-mesh for the density of states): 10 s on 4 vCPUs (Intel Xeon 6975P-C).", "r²SCAN+SOC single point with density of states (8 atoms, 6×6×6 k-mesh, 12×12×12 k-mesh for the density of states): 42 s on 4 vCPUs (Intel Xeon Platinum 8375C).", "Together these used 16 vCPU-minutes."]}}